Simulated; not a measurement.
{"formula": "YSbO2S", "space_group": "P2_1/m", "property": "effective masses", "method": {"name": "r²SCAN without spin–orbit coupling or phonons, as the bare bands' conductivity masses, averaged over each edge's carriers at 300 K", "program": "The DFT code and BoltzTraP2 26.3.1", "known_error": "In our tests against HSE06 with spin–orbit coupling, r²SCAN's mean masses were 8% off for the electrons of 12 semiconductors and 13% off for the holes of nine, which were mostly too light."}, "notes": ["A carrier's mass is the harmonic mean over directions.", "The distance to the next band is the least at one k-point, among the states within 0.1 eV of the edge.", "Spin–orbit coupling on its heavy atoms can change the masses markedly.", "Coordinates of k are in the reciprocal axes of the conventional cell.", "The remaining notes are on the crystal's structure and ground state.", "The gap in r²SCAN is typically 20 to 30% too narrow, by our tests."], "structure": {"cell": {"a": 6.267, "b": 3.899, "c": 7.572, "beta": 105.17}, "sites": [["Y", "2e", 0.2056, 0.25, 0.4314], ["Sb", "2e", 0.1805, 0.25, 0.9067], ["O", "2e", 0.9865, 0.25, 0.6451], ["O", "2e", 0.9877, 0.25, 0.1068], ["S", "2e", 0.5721, 0.25, 0.3129]], "relaxed_in": "r²SCAN", "starting_structure": "a calculated one from the Alexandria database"}, "values": {"electron_mass_mₑ": 0.74, "electron_masses_by_direction_mₑ": {"at 16° from [10−1]": 0.49, "along b": 0.58, "at 5° from [101]": 4.0}, "electron_density_of_states_mass_mₑ": 1.6, "effective_density_of_conduction_states_at_300_K_per_cm3": 5.1e+19, "conduction_bottom_at": "near k = (0.5, 0.38, −0.5)", "distance_to_the_next_conduction_band_eV": 0.27, "hole_mass_mₑ": 0.94, "hole_masses_by_direction_mₑ": {"at 12° from the normal to the ab plane": 0.43, "along b": 1.7, "at 12° from a": 3.8}, "hole_density_of_states_mass_mₑ": 1.7, "effective_density_of_valence_states_at_300_K_per_cm3": 5.4e+19, "valence_top_at": "zone-boundary point k = (0, 0, 0.5)", "distance_to_the_next_valence_band_eV": 0.62}, "ground_state": {"method": "r²SCAN", "program": "dft", "energy_above_hull_meV_per_atom": 85, "magnetic_order": "none"}, "run_times": {"this_property": ["r²SCAN single point with band energies, 2 runs (10 atoms, 50 k-points): 7 s (bands at 1 k-point) and 14 s (bands at 84 k-points) on 4 vCPUs (AMD EPYC).", "r²SCAN single point with band energies, 4 runs (10 atoms, 50 k-points): from 10 s (bands at 320 k-points) to 12 s (bands at 252 k-points) on 16 vCPUs (AMD EPYC), summing to 44 s.", "BoltzTraP2, band interpolation and Boltzmann transport (10 atoms, 3 bands, 586 irreducible k-points): 5 s on 4 vCPUs (AMD EPYC).", "Together these used 13 vCPU-minutes."]}}